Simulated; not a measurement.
{"formula": "Y2ScZrO", "space_group": "P4/mmm", "property": "plasma frequency and Fermi velocity", "method": {"name": "r²SCAN", "program": "The DFT code and BoltzTraP2 26.3.1", "known_error": "In our tests on 28 metals, its plasma frequencies missed the measured ones by 13% in the median and were mostly too high, most of all in the magnets Fe and FeSn, at 1.7 and 2.6 times the measured."}, "notes": ["BoltzTraP2 interpolated the bands from 3971 irreducible k-points. The sums over the Fermi surface are at 300 K, without spin–orbit coupling. The plasma frequency is Drude's, unscreened. All electrons are taken to have one mean free path λ, which isn't calculated. Correlations that make electrons heavier are left out.", "These are the figures of the magnetic order that is given, and can change much with that order.", "The remaining notes are on the crystal's structure and ground state.", "r²SCAN can give a metal moments that are too large, or that the real one lacks, and can choose the wrong order."], "values": {"plasma_frequency_eV": 2.5, "rms_fermi_velocity_1e5_m_per_s": 2.23, "resistivity_times_mean_free_path_1e-16_ohm_m2": 19.8, "lowest_plasma_frequency_eV": 2.47, "highest_plasma_frequency_eV": 2.54, "resistivity_times_mean_free_path_along_best_axis_1e-16_ohm_m2": 17.3, "resistivity_times_mean_free_path_along_worst_axis_1e-16_ohm_m2": 21.3}, "structure": {"cell": {"a": 5.016, "c": 4.324}, "sites": [["Y", "2e", 0, 0.5, 0.5], ["Sc", "1a", 0, 0, 0], ["Zr", "1c", 0.5, 0.5, 0], ["O", "1b", 0, 0, 0.5]], "relaxed_in": "r²SCAN", "starting_structure": "a calculated one from the Alexandria database"}, "ground_state": {"method": "r²SCAN", "program": "dft", "energy_above_hull_meV_per_atom": 109, "magnetic_order": "antiferromagnetic"}, "notes_on_the_results": {"notes": ["The plasma frequency is 2.47 eV in the ab plane and 2.54 along c, with a root mean square of 2.50. On their own k-mesh, these sums have 1.04 states per eV and atom at the Fermi level.", "The resistivity times λ is 21.3 × 10⁻¹⁶ Ω m² in the ab plane and 17.3 along c, with a harmonic mean of 19.8."]}, "run_times": {"this_property": ["r²SCAN single point with band energies, 15 runs (10 atoms, 392 k-points, spin-polarised): from 14 s (bands at 50 k-points) to 1.8 min (bands at 993 k-points) on 16 vCPUs, summing to 9.4 min.", "BoltzTraP2, band interpolation and Boltzmann transport, 5 runs (10 atoms, 12 bands): from 6 s (50 irreducible k-points) to 28 s (1,520 irreducible k-points) on 4 vCPUs (AMD EPYC), summing to 58 s.", "BoltzTraP2, band interpolation and Boltzmann transport (10 atoms, 12 bands, 3,971 irreducible k-points): 76 s on 32 vCPUs (AMD EPYC).", "Together these used 3.3 vCPU-hours."]}}